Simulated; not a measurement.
{"material": "amorphous SiO₂/largely crystalline HfO₂ with an oxide layer of 75% Ti and 25% Pr", "family": "dipole layers between amorphous silica and largely crystalline hafnia", "design": {"dopant": "Ti", "codopant": "Pr", "share": 25}, "added_cations_1e14_per_cm2": {"Pr": 1.81, "Ti": 5.44}, "method": "Learned potentials made this structure. NEP89 quenched the two films, and PET-MAD relaxed them, and then, with every mass set to 25 u, melted the middle of the stack at 5000 K, held it at 3200 K for 4.5 ps, cooled it to 1400 K in 9 ps and then to 100 K, and relaxed it. r²SCAN in our DFT code at 500 eV (PAW, Γ point, dipole correction) then relaxed it for up to 12 steps, towards 0.12 eV/Å. Atoms tagged 0 stayed where the potentials put them, and those tagged 2 moved as one body. The undoped stacks' and crystalline oxides' values were calculated beforehand in our DFT code, with the same PAW files. A threshold shift is the vacuum step of a blank, which is the same stack with a layer of HfO₂, less this stack's. The learned potential is poor for open 4f shells, so it melted La in place of Pr, and only the DFT relaxation tells the two apart. There Pr is trivalent, with its 4f electrons held in the core, so their levels are left out of the gap.", "check_against_measurements": "This method missed its check: for six elements, differences between mean shifts were 0.32 V off, where 0.25 was allowed and predicting no change gives 0.44. That supports a large change's direction, and not its size. The other quantities are unchecked. No measured shift was compared for Pr. Measured with Ti alone, in other stacks: about +0.25 V for 1 nm of its oxide (Maeng et al., Applied Physics Letters 96, 082905, 2010).", "limits": "There is no silicon channel, gate metal or fixed charge, and the layer was put at the interface by hand. The potentials have no explicit long-range electrostatics. PET-MAD's energies favour large dipoles more than r²SCAN's do, so it probably exaggerates differences between layers. The slab's free faces can set its gap. The melt's height is fixed by an assumed volume for each oxide, which the added thickness mostly repeats.", "note": "This is one small glass. Its step scatters from glass to glass by 0.6 to 1.2 V, depending on the layer, so only the mean of many is a prediction. A state's shares are as our DFT code divides it among the atoms, and another division would give other shares.", "caution": "Some of these results are doubtful; see the notes after them.", "zero_of_the_shifts": "The blank only adds HfO₂ to HfO₂, which should shift nothing, yet its vacuum step lies 0.26 ± 0.05 V from that of the stack with no layer, for an unknown cause. So the zero of these shifts is unsure by about that much, and those from the blank were mostly more negative than the measured ones. This layer's mean shift is negative from the blank and positive from the stack with no layer, so the calculation doesn't show which way it moves a threshold.", "threshold_shift_of_all_cells_V": {"mean": -0.144, "standard_error": 0.068, "cells": 127, "mean_from_the_stack_with_no_layer": 0.122}, "r2SCAN": {"vacuum_step_hafnia_less_silica_eV": -1.194, "slab_gap_eV": 3.22, "highest_filled_state_shares": {"O": 0.95, "Si": 0.0, "Hf": 0.05, "Ti": 0.0, "Pr": 0.0}, "lowest_empty_state_shares": {"O": 0.2, "Si": 0.0, "Hf": 0.04, "Ti": 0.75, "Pr": 0.01}, "threshold_shift_V": -0.299, "largest_force_left_eV_per_angstrom": 0.08, "dopants": {"Pr": {"effective_coordination_number": 6.32, "oxygen_bond_angstrom": 2.497, "share_of_its_oxygens_on_Si": 0.38, "share_of_its_oxygens_on_Hf": 0.62}, "Ti": {"effective_coordination_number": 4.56, "oxygen_bond_angstrom": 1.888, "share_of_its_oxygens_on_Si": 0.31, "share_of_its_oxygens_on_Hf": 0.69}}, "Si_O_Si_bridges": 43, "oxygens_on_one_Si": 10, "O_O_bonds": 0}, "HSE06_on_that_structure": {"vacuum_step_hafnia_less_silica_eV": -1.244, "slab_gap_eV": 4.505}, "structure_from_the_learned_potentials": {"cell_angstrom": [10.5, 10.5, 29.0], "elements": "O Si Si O O Si Si O O Si O O Si O O O O O Si O O O O O O O O O Si O O Si O O O Si Si O O O Si O O O Si O O Si O O Si Si Si O Si O O O O Si O O Si Si Si O Si Si O O O O Hf Hf O Hf Hf O O O Hf Hf O O O O O O O O O O Hf O O O Hf Hf Hf O O O O O O Hf O Hf O O O O O O O O O Hf Hf Hf O O O Hf O O O Hf O O Hf Hf Hf O O Hf O O Hf O O Hf O Hf O Ti O O O O O Ti Pr O O O Ti Pr O O O O Ti O Ti Ti O", "tags": "10001011111010010011000010101010111011110000100001011100011010100010011012111211221212221212222112122111222112121122222121111112121121222211112211111111111111111111111", "positions_angstrom": [[10.394, 0.289, 9.754], [2.773, 7.508, 6.072], [5.548, 6.995, 6.876], [3.584, 1.217, 7.817], [3.299, 2.803, 9.905], [3.217, 6.475, 8.582], [0.094, 4.658, 10.445], [2.245, 3.545, 12.196], [7.918, 0.958, 14.5], [6.401, 0.871, 14.941], [5.386, 1.53, 9.736], [2.497, 7.604, 7.671], [2.27, 4.399, 13.568], [8.548, 8.969, 5.914], [0.393, 4.509, 6.65], [0.465, 3.076, 10.027], [6.854, 7.806, 7.388], [10.115, 5.268, 9.013], [4.428, 2.383, 8.789], [5.148, 7.696, 12.219], [9.142, 8.653, 8.484], [6.147, 5.694, 6.114], [2.276, 0.732, 5.684], [8.913, 0.657, 7.451], [3.382, 6.978, 10.127], [10.33, 0.14, 5.307], [1.087, 5.891, 10.948], [8.212, 4.478, 7.358], [9.949, 1.788, 10.188], [4.796, 1.503, 5.534], [9.532, 4.4, 11.68], [2.027, 4.667, 6.604], [3.047, 0.987, 12.234], [6.212, 0.681, 11.929], [7.392, 3.082, 12.476], [0.05, 9.358, 8.904], [6.042, 2.207, 12.544], [5.831, 9.89, 14.546], [4.755, 9.434, 10.406], [2.512, 8.34, 11.903], [6.69, 4.342, 6.815], [7.545, 0.778, 5.19], [4.416, 7.71, 5.92], [2.776, 3.269, 6.194], [5.878, 0.143, 10.418], [5.593, 3.934, 7.957], [2.401, 5.958, 5.636], [9.656, 5.201, 7.466], [9.346, 6.672, 6.855], [9.548, 1.745, 11.76], [8.824, 0.057, 5.919], [3.3, 2.466, 11.556], [1.075, 7.531, 11.237], [0.848, 8.321, 9.841], [1.202, 10.078, 6.012], [2.55, 5.073, 8.092], [4.798, 6.534, 8.236], [1.05, 5.475, 13.869], [4.799, 3.008, 11.937], [6.364, 1.635, 5.948], [3.515, 5.432, 13.731], [6.475, 1.238, 7.53], [9.02, 3.085, 12.526], [3.366, 1.736, 6.301], [7.773, 1.135, 8.513], [0.888, 9.844, 7.602], [4.033, 8.108, 11.135], [8.456, 7.984, 7.18], [6.737, 3.186, 5.702], [5.574, 2.014, 14.108], [7.254, 10.436, 9.564], [1.851, 8.677, 5.418], [4.524, 3.546, 19.663], [4.614, 2.276, 23.384], [1.244, 10.224, 18.37], [9.9, 0.599, 18.341], [1.096, 8.625, 19.709], [2.862, 1.127, 23.808], [3.804, 8.2, 14.572], [9.39, 9.441, 15.23], [2.86, 10.193, 22.28], [6.366, 10.192, 22.279], [7.762, 1.58, 18.636], [4.613, 3.529, 21.802], [4.078, 4.44, 17.89], [6.365, 8.819, 23.749], [9.864, 8.818, 23.76], [8.124, 8.781, 21.797], [2.864, 9.931, 20.22], [2.861, 6.38, 23.809], [9.79, 7.423, 20.083], [4.613, 0.804, 21.993], [9.861, 4.938, 22.285], [8.113, 6.056, 21.989], [6.364, 1.127, 23.807], [10.029, 1.528, 16.48], [8.066, 8.472, 19.665], [4.613, 7.526, 23.38], [2.794, 6.092, 18.205], [1.105, 8.78, 21.797], [8.116, 3.531, 21.8], [9.842, 9.972, 20.159], [6.418, 4.178, 19.977], [2.356, 6.134, 16.183], [1.112, 0.807, 21.991], [2.86, 4.94, 22.287], [4.612, 6.054, 21.994], [1.276, 3.347, 19.625], [0.974, 7.254, 18.189], [6.365, 3.568, 23.755], [4.843, 1.835, 18.652], [8.115, 0.807, 21.988], [7.883, 8.143, 13.506], [8.273, 7.064, 17.999], [1.112, 3.529, 21.804], [2.859, 8.819, 23.748], [6.363, 6.378, 23.807], [8.115, 2.274, 23.382], [6.363, 4.94, 22.284], [8.279, 3.394, 19.506], [4.614, 8.779, 21.797], [9.605, 2.955, 14.044], [2.889, 7.424, 19.839], [8.055, 8.221, 16.395], [5.96, 1.282, 16.435], [2.858, 2.131, 20.192], [9.894, 4.681, 20.187], [8.115, 7.526, 23.38], [1.052, 4.703, 18.082], [9.859, 3.566, 23.758], [2.47, 10.063, 13.766], [4.637, 9.028, 16.284], [1.11, 7.527, 23.381], [2.837, 4.765, 20.106], [9.86, 6.375, 23.809], [9.863, 10.188, 22.282], [9.863, 1.123, 23.81], [1.111, 6.055, 21.993], [4.606, 8.508, 19.593], [8.821, 4.369, 17.868], [4.186, 7.567, 17.656], [9.908, 6.01, 18.631], [2.863, 3.569, 23.76], [1.112, 2.273, 23.386], [9.408, 6.815, 15.394], [2.529, 6.816, 14.592], [8.561, 2.234, 9.382], [2.137, 3.374, 14.849], [10.385, 7.829, 12.272], [6.454, 9.408, 17.225], [8.759, 9.51, 17.931], [6.177, 8.158, 13.762], [0.044, 4.31, 15.739], [4.235, 10.074, 18.101], [6.298, 7.535, 19.829], [3.362, 0.131, 15.443], [2.911, 0.788, 18.862], [3.822, 2.611, 16.226], [10.1, 2.216, 19.539], [6.257, 7.556, 15.524], [6.35, 10.089, 19.946], [2.091, 2.146, 17.862], [6.245, 0.55, 18.289], [0.766, 0.47, 13.972], [9.918, 7.999, 14.092], [9.73, 0.889, 14.843], [1.276, 8.328, 14.397]]}, "structure_after_r2SCAN": {"cell_angstrom": [10.5, 10.5, 29.0], "elements": "O Si Si O O Si Si O O Si O O Si O O O O O Si O O O O O O O O O Si O O Si O O O Si Si O O O Si O O O Si O O Si O O Si Si Si O Si O O O O Si O O Si Si Si O Si Si O O O O Hf Hf O Hf Hf O O O Hf Hf O O O O O O O O O O Hf O O O Hf Hf Hf O O O O O O Hf O Hf O O O O O O O O O Hf Hf Hf O O O Hf O O O Hf O O Hf Hf Hf O O Hf O O Hf O O Hf O Hf O Ti O O O O O Ti Pr O O O Ti Pr O O O O Ti O Ti Ti O", "tags": "10001011111010010011000010101010111011110000100001011100011010100010011012111211221212221212222112122111222112121122222121111112121121222211112211111111111111111111111", "positions_angstrom": [[10.38, 0.288, 9.755], [2.773, 7.508, 6.072], [5.548, 6.995, 6.876], [3.584, 1.217, 7.817], [3.332, 2.938, 9.796], [3.217, 6.475, 8.582], [0.15, 4.666, 10.413], [2.25, 3.662, 12.089], [7.98, 1.104, 14.319], [6.474, 1.02, 14.772], [5.396, 1.604, 9.697], [2.497, 7.604, 7.671], [2.303, 4.566, 13.435], [8.548, 8.969, 5.914], [0.393, 4.509, 6.65], [0.49, 3.073, 9.992], [6.854, 7.806, 7.388], [10.115, 5.268, 9.013], [4.473, 2.467, 8.72], [5.229, 7.745, 12.126], [9.142, 8.653, 8.484], [6.147, 5.694, 6.114], [2.276, 0.732, 5.684], [8.913, 0.657, 7.451], [3.408, 6.999, 10.113], [10.33, 0.14, 5.307], [1.149, 5.908, 10.88], [8.212, 4.478, 7.358], [9.955, 1.8, 10.165], [4.796, 1.503, 5.534], [9.572, 4.459, 11.623], [2.027, 4.667, 6.604], [3.1, 1.122, 12.105], [6.206, 0.803, 11.87], [7.403, 3.211, 12.362], [0.05, 9.358, 8.904], [6.044, 2.352, 12.418], [5.915, 10.032, 14.406], [4.728, 9.512, 10.384], [2.555, 8.359, 11.862], [6.69, 4.342, 6.815], [7.545, 0.778, 5.19], [4.416, 7.71, 5.92], [2.776, 3.269, 6.194], [5.858, 0.212, 10.385], [5.593, 3.934, 7.957], [2.401, 5.958, 5.636], [9.656, 5.201, 7.466], [9.346, 6.672, 6.855], [9.539, 1.79, 11.733], [8.824, 0.057, 5.919], [3.32, 2.606, 11.438], [1.131, 7.54, 11.19], [0.894, 8.336, 9.803], [1.202, 10.078, 6.012], [2.55, 5.073, 8.092], [4.798, 6.534, 8.236], [1.08, 5.626, 13.749], [4.811, 3.172, 11.824], [6.364, 1.635, 5.948], [3.534, 5.625, 13.487], [6.475, 1.238, 7.53], [9.027, 3.162, 12.455], [3.366, 1.736, 6.301], [7.773, 1.135, 8.513], [0.888, 9.844, 7.602], [4.07, 8.144, 11.092], [8.456, 7.984, 7.18], [6.737, 3.186, 5.702], [5.6, 2.164, 13.987], [7.237, 10.451, 9.556], [1.851, 8.677, 5.418], [4.653, 3.782, 19.442], [4.737, 2.537, 23.166], [1.35, 10.462, 18.184], [10.002, 0.821, 18.167], [1.225, 8.853, 19.5], [2.986, 1.388, 23.591], [3.852, 8.426, 14.411], [9.47, 9.586, 15.08], [2.984, 10.454, 22.063], [6.489, 10.453, 22.062], [7.861, 1.824, 18.451], [4.736, 3.79, 21.585], [4.192, 4.64, 17.665], [6.489, 9.08, 23.532], [9.987, 9.079, 23.543], [8.247, 9.042, 21.58], [2.986, 10.17, 20.013], [2.984, 6.641, 23.592], [9.928, 7.669, 19.863], [4.737, 1.065, 21.776], [9.984, 5.199, 22.068], [8.236, 6.318, 21.772], [6.487, 1.388, 23.59], [10.117, 1.724, 16.301], [8.177, 8.703, 19.481], [4.736, 7.787, 23.163], [2.921, 6.318, 18.01], [1.228, 9.041, 21.58], [8.239, 3.792, 21.583], [9.947, 10.219, 19.955], [6.541, 4.404, 19.747], [2.511, 6.352, 15.989], [1.235, 1.068, 21.774], [2.983, 5.2, 22.07], [4.735, 6.315, 21.777], [1.391, 3.589, 19.411], [1.112, 7.497, 17.97], [6.488, 3.829, 23.538], [4.946, 2.061, 18.453], [8.238, 1.068, 21.771], [7.978, 8.237, 13.427], [8.347, 7.285, 17.851], [1.235, 3.79, 21.587], [2.982, 9.08, 23.531], [6.486, 6.64, 23.59], [8.238, 2.535, 23.165], [6.486, 5.201, 22.067], [8.405, 3.644, 19.285], [4.737, 9.04, 21.58], [9.637, 3.079, 13.956], [2.999, 7.658, 19.653], [8.114, 8.413, 16.245], [6.076, 1.464, 16.268], [2.973, 2.373, 19.998], [10.012, 4.941, 19.959], [8.238, 7.787, 23.163], [1.165, 4.941, 17.863], [9.982, 3.827, 23.541], [2.549, 10.232, 13.653], [4.715, 9.231, 16.129], [1.233, 7.788, 23.164], [2.963, 5.006, 19.875], [9.983, 6.636, 23.592], [9.986, 10.449, 22.065], [9.986, 1.384, 23.592], [1.234, 6.316, 21.776], [4.723, 8.741, 19.41], [8.953, 4.597, 17.639], [4.318, 7.77, 17.496], [10.029, 6.272, 18.402], [2.986, 3.83, 23.542], [1.235, 2.534, 23.169], [9.533, 6.934, 15.349], [2.617, 7.014, 14.393], [8.563, 2.244, 9.366], [2.242, 3.574, 14.738], [10.434, 7.859, 12.2], [6.541, 9.594, 17.064], [8.846, 9.737, 17.74], [6.272, 8.278, 13.64], [0.096, 4.444, 15.62], [4.345, 10.297, 17.916], [6.409, 7.775, 19.67], [3.448, 0.349, 15.303], [3.023, 1.031, 18.677], [3.954, 2.79, 16.071], [10.215, 2.463, 19.324], [6.306, 7.714, 15.39], [6.465, 10.33, 19.754], [2.187, 2.382, 17.674], [6.36, 0.777, 18.101], [0.843, 0.634, 13.842], [10.021, 8.1, 14.015], [9.803, 1.043, 14.686], [1.339, 8.518, 14.286]]}, "notes_on_the_results": {"known_limit": "Where our DFT code holds a lanthanide's 4f shell in the core, it uses pslibrary's PAW files with an added f projector. That projector was set by agreement with VASP, so a repeat in VASP isn't wholly independent. "}, "run_times": ["melt and quench of 2 cells with the learned potential PET-MAD, 64 runs (167 atoms): 2,218 to 6,392 s each on 4 vCPUs (AMD EPYC, Intel Xeon).", "r²SCAN relaxation in our DFT code, 128 runs (167 atoms): 130 to 1,013 s each on 16 vCPUs (AMD EPYC, Intel Xeon).", "HSE06 single point in our DFT code, 4 runs (167 atoms): 500 to 757 s each on 16 vCPUs (AMD EPYC)."]}